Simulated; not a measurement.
{"material": "amorphous Dy₀.₇Al₀.₃O₁.₅ on 4H-SiC", "family": "amorphous insulators on GaN and silicon carbide", "design": {"channel": "4H-SiC", "host": "Dy", "guest": "Al", "share": 0.3, "nitrogen": 0}, "what": "one cell of amorphous Dy₀.₇Al₀.₃O₁.₅", "formula": "Al12Dy28O60", "method": "Quenched from the melt with the learned potential PET-MAD, which also gave the vibrations, and relaxed with its cell in r²SCAN (our DFT code). The gap with vibrations is from one snapshot, so its difference from the gap at rest is noisy. A gap is at Γ. It passes over one filled level for every 20 anions, and up to as many empty ones that are spread over fewer than ten atoms. The optical permittivity is from r²SCAN in VASP.", "check_against_measurements": {"summary": "Barriers for holes were compared with 18 photoemission values from three groups, mostly of simple oxides on GaN. A change of insulator within one group's values was 0.63 eV off, against 1.03 eV for predicting no change, but among the metal oxides alone it was hardly better than predicting no change. Barriers for electrons failed the same check (1.6 eV off, no better than no change), and oxynitrides, the interface's own dipole and the other properties are unchecked.", "properties": {"barrier for holes": {"bar": "missed, with an error in a change of 0.63 eV, where 0.5 was allowed and predicting no change gives 1.03", "least_change_taken_as_resolved": "0.65 eV"}}, "failed": {"barrier for electrons": "an error in a change of 1.63 eV, against a bar of 0.50 and 1.60 for predicting no change"}}, "known_limit": "Against 12 measured cases on GaN and SiC, ten of this method's conduction edges were within about 0.8 eV, as often high as low. MgO's was about 3 eV too low, and that of an oxide of Al and Ti 1.5 eV too high. So a change in the barrier for electrons between insulators was no better than predicting none. Where our DFT code holds a lanthanide's 4f shell in the core, it uses pslibrary's PAW files with an added f projector. That projector was set by agreement with VASP, so a repeat in VASP isn't wholly independent.", "caveats": ["The learned potential treated Dy as Y. DFT has Dy with its 4f shell in the core, so the edges leave out any 4f levels.", "By our own rule, a cell is partly crystallised if its cations' strongest Bragg peak is over half a perfect crystal's. Glassy ones have 0.15 to 0.4 of it, and some lie between.", "The hybrid's gaps of these glasses can miss those of real films by about 2 eV either way. Silica's is 9.9 eV against a measured 8.9 (Afanas'ev and Stesmans, 2000), and MgO's barriers on GaN are 2.3 eV for holes and 0.1 for electrons, against a measured 1.2 and 2.8 (Supardan and colleagues, 2019)."], "quench_ps": 13.8, "partly_crystallised": false, "density_g_cm3": 6.802, "optical_permittivity_zz": 3.429, "gap_ev": {"r2scan": 4.177, "hse06": 5.143, "dielectric_dependent_pbe0": 6.252, "dielectric_dependent_pbe0_with_vibrations": 5.895}, "cations": {"Al": {"anions_around": 4.083, "median_bond_angstrom": 1.761}, "Dy": {"anions_around": 6.143, "median_bond_angstrom": 2.286}}, "largest_force_left_ev_angstrom": 0.044, "structure_from_learned_potential": {"lattice_angstrom": [[11.288, 0.0, 0.0], [0.0, 11.288, 0.0], [0.0, 0.0, 11.288]], "sites_fractional": [["Al", 0.834, 0.2528, 0.3298], ["O", 0.9718, 0.1532, 0.8715], ["O", 0.9788, 0.9129, 0.4397], ["Dy", 0.7825, 0.504, 0.5462], ["Al", 0.2006, 0.0723, 0.078], ["Dy", 0.9591, 0.2704, 0.0303], ["Dy", 0.4273, 0.2211, 0.9463], ["Dy", 0.3557, 0.4882, 0.4642], ["O", 0.1582, 0.2865, 0.7082], ["O", 0.7882, 0.9741, 0.5717], ["O", 0.2953, 0.4777, 0.2574], ["Dy", 0.9562, 0.5649, 0.9312], ["O", 0.4084, 0.7696, 0.2405], ["Dy", 0.6246, 0.0361, 0.4772], ["O", 0.1163, 0.1977, 0.1142], ["Dy", 0.8715, 0.278, 0.7462], ["Dy", 0.6798, 0.0485, 0.1553], ["O", 0.4252, 0.5611, 0.0667], ["Al", 0.3386, 0.0284, 0.3389], ["Dy", 0.7494, 0.7575, 0.0689], ["O", 0.4565, 0.1724, 0.7537], ["O", 0.7597, 0.9339, 0.8771], ["Dy", 0.6908, 0.5094, 0.8575], ["O", 0.94, 0.7568, 0.0007], ["Dy", 0.2337, 0.5041, 0.0375], ["Al", 0.1639, 0.4118, 0.8034], ["O", 0.7727, 0.6729, 0.2439], ["O", 0.3088, 0.4407, 0.8558], ["Dy", 0.758, 0.4869, 0.2032], ["Al", 0.7072, 0.0818, 0.9027], ["Al", 0.4328, 0.4488, 0.1722], ["O", 0.2509, 0.1266, 0.4344], ["Dy", 0.3806, 0.2021, 0.5688], ["O", 0.3995, 0.3058, 0.3943], ["Al", 0.5296, 0.8609, 0.2742], ["Al", 0.5989, 0.2657, 0.7151], ["O", 0.0377, 0.0871, 0.6067], ["Dy", 0.1328, 0.0952, 0.7879], ["O", 0.0484, 0.9156, 0.8269], ["O", 0.862, 0.3166, 0.191], ["Dy", 0.0927, 0.762, 0.1257], ["O", 0.1682, 0.485, 0.5028], ["O", 0.4588, 0.0139, 0.5627], ["O", 0.9108, 0.176, 0.4397], ["O", 0.3942, 0.8043, 0.8493], ["Dy", 0.1878, 0.7901, 0.8077], ["Dy", 0.4294, 0.7455, 0.0451], ["O", 0.3756, 0.6801, 0.4658], ["O", 0.5402, 0.3664, 0.8394], ["O", 0.133, 0.7615, 0.6244], ["O", 0.7552, 0.7035, 0.5537], ["O", 0.5839, 0.8209, 0.6984], ["Dy", 0.5589, 0.7019, 0.5289], ["O", 0.4959, 0.0104, 0.3141], ["O", 0.7791, 0.3887, 0.3905], ["Dy", 0.4421, 0.9762, 0.7463], ["Al", 0.3002, 0.7507, 0.3504], ["O", 0.2573, 0.9638, 0.7043], ["O", 0.823, 0.9211, 0.156], ["O", 0.9471, 0.403, 0.6104], ["O", 0.3949, 0.3912, 0.6278], ["O", 0.5807, 0.5161, 0.4779], ["O", 0.1085, 0.564, 0.7867], ["O", 0.1632, 0.7034, 0.2998], ["O", 0.3626, 0.3288, 0.0975], ["O", 0.8551, 0.3909, 0.893], ["Dy", 0.083, 0.5241, 0.3163], ["O", 0.6265, 0.8358, 0.3947], ["Al", 0.9196, 0.0375, 0.5126], ["Al", 0.4315, 0.4537, 0.7626], ["O", 0.0864, 0.3326, 0.337], ["Dy", 0.1547, 0.9292, 0.5333], ["O", 0.8304, 0.6314, 0.7752], ["Dy", 0.2444, 0.2634, 0.2572], ["O", 0.0551, 0.558, 0.1209], ["O", 0.2784, 0.8972, 0.3912], ["O", 0.229, 0.7048, 0.0028], ["Dy", 0.0504, 0.5924, 0.6027], ["O", 0.57, 0.092, 0.9797], ["O", 0.5761, 0.4229, 0.2202], ["Dy", 0.9354, 0.9664, 0.9807], ["O", 0.5055, 0.5897, 0.7335], ["O", 0.2735, 0.0985, 0.9386], ["O", 0.5831, 0.2201, 0.5582], ["O", 0.0923, 0.3962, 0.9421], ["Dy", 0.8365, 0.7768, 0.3911], ["O", 0.7071, 0.167, 0.7746], ["O", 0.5856, 0.8646, 0.1297], ["Al", 0.5204, 0.7254, 0.8044], ["O", 0.6991, 0.1636, 0.3222], ["O", 0.9414, 0.6057, 0.4353], ["Dy", 0.0717, 0.2814, 0.5194], ["O", 0.8009, 0.1249, 0.0225], ["O", 0.7087, 0.3866, 0.6871], ["O", 0.6008, 0.6977, 0.9317], ["Dy", 0.59, 0.3329, 0.397], ["O", 0.301, 0.0774, 0.1971], ["O", 0.7763, 0.5586, 0.0272], ["Dy", 0.7849, 0.8206, 0.7173], ["O", 0.1108, 0.9468, 0.0763]]}, "structure_after_r2scan": {"lattice_angstrom": [[11.273, -0.032, -0.064], [-0.032, 11.079, -0.051], [-0.064, -0.051, 11.404]], "sites_fractional": [["Al", 0.8362, 0.2531, 0.3305], ["O", 0.9713, 0.1527, 0.8726], ["O", 0.981, 0.9093, 0.4418], ["Dy", 0.782, 0.503, 0.5484], ["Al", 0.2026, 0.0765, 0.0744], ["Dy", 0.957, 0.2743, 0.03], ["Dy", 0.4275, 0.2257, 0.9441], ["Dy", 0.3552, 0.4872, 0.4638], ["O", 0.1569, 0.2865, 0.7086], ["O", 0.7895, 0.971, 0.5687], ["O", 0.2949, 0.4753, 0.2596], ["Dy", 0.9574, 0.5664, 0.9307], ["O", 0.4067, 0.7706, 0.2376], ["Dy", 0.6235, 0.0344, 0.4779], ["O", 0.1174, 0.2031, 0.1104], ["Dy", 0.8726, 0.2757, 0.7453], ["Dy", 0.6827, 0.0521, 0.1529], ["O", 0.4243, 0.5617, 0.0704], ["Al", 0.3354, 0.0283, 0.3378], ["Dy", 0.7512, 0.7587, 0.0694], ["O", 0.4565, 0.1741, 0.7522], ["O", 0.7583, 0.9318, 0.8809], ["Dy", 0.6925, 0.5106, 0.8579], ["O", 0.9408, 0.7577, 0.0031], ["Dy", 0.2329, 0.5018, 0.0395], ["Al", 0.1649, 0.4137, 0.8032], ["O", 0.78, 0.6754, 0.2429], ["O", 0.3108, 0.4399, 0.8576], ["Dy", 0.7554, 0.4865, 0.2031], ["Al", 0.7056, 0.0822, 0.9026], ["Al", 0.431, 0.4488, 0.1745], ["O", 0.2476, 0.1266, 0.4343], ["Dy", 0.38, 0.2002, 0.5685], ["O", 0.3999, 0.3028, 0.3957], ["Al", 0.5295, 0.8611, 0.2755], ["Al", 0.5991, 0.2645, 0.7147], ["O", 0.0382, 0.0869, 0.6074], ["Dy", 0.1319, 0.0956, 0.7881], ["O", 0.0405, 0.9107, 0.8186], ["O", 0.8615, 0.3164, 0.1922], ["Dy", 0.0939, 0.7631, 0.1259], ["O", 0.1669, 0.4809, 0.4991], ["O", 0.4587, 0.0086, 0.5646], ["O", 0.911, 0.1746, 0.4404], ["O", 0.3939, 0.8042, 0.8495], ["Dy", 0.187, 0.7877, 0.8066], ["Dy", 0.4295, 0.7476, 0.0441], ["O", 0.3786, 0.6809, 0.4617], ["O", 0.5412, 0.3682, 0.837], ["O", 0.1424, 0.7582, 0.622], ["O", 0.7549, 0.7033, 0.5578], ["O", 0.5881, 0.824, 0.7039], ["Dy", 0.5586, 0.704, 0.5347], ["O", 0.4928, 0.0114, 0.3192], ["O", 0.7803, 0.3908, 0.39], ["Dy", 0.4426, 0.9766, 0.747], ["Al", 0.3009, 0.7485, 0.3468], ["O", 0.2568, 0.9646, 0.706], ["O", 0.8268, 0.9279, 0.1508], ["O", 0.9474, 0.4013, 0.6108], ["O", 0.3901, 0.3923, 0.628], ["O", 0.5811, 0.5147, 0.4815], ["O", 0.1109, 0.5684, 0.7853], ["O", 0.163, 0.6993, 0.2978], ["O", 0.3607, 0.3275, 0.098], ["O", 0.8552, 0.3918, 0.8908], ["Dy", 0.0752, 0.5229, 0.3149], ["O", 0.6261, 0.8332, 0.3955], ["Al", 0.9208, 0.0355, 0.5129], ["Al", 0.4306, 0.4551, 0.7619], ["O", 0.0811, 0.3286, 0.3361], ["Dy", 0.158, 0.9284, 0.5336], ["O", 0.8294, 0.6343, 0.7794], ["Dy", 0.2417, 0.2644, 0.2591], ["O", 0.054, 0.5547, 0.1198], ["O", 0.2747, 0.8961, 0.3889], ["O", 0.2279, 0.7036, 0.0036], ["Dy", 0.0533, 0.5898, 0.6004], ["O", 0.5687, 0.0935, 0.9773], ["O", 0.5737, 0.4231, 0.2239], ["Dy", 0.9359, 0.9681, 0.9782], ["O", 0.5058, 0.5921, 0.7311], ["O", 0.274, 0.1017, 0.9368], ["O", 0.5821, 0.2195, 0.5588], ["O", 0.0913, 0.3983, 0.9376], ["Dy", 0.8348, 0.776, 0.3976], ["O", 0.7071, 0.1636, 0.7733], ["O", 0.5879, 0.8664, 0.1339], ["Al", 0.5226, 0.7277, 0.8069], ["O", 0.7, 0.1623, 0.3228], ["O", 0.9401, 0.6059, 0.4378], ["Dy", 0.0724, 0.2792, 0.519], ["O", 0.8003, 0.1303, 0.0199], ["O", 0.7104, 0.3854, 0.6882], ["O", 0.5993, 0.6968, 0.935], ["Dy", 0.5907, 0.3307, 0.3967], ["O", 0.2981, 0.0769, 0.1974], ["O", 0.7775, 0.5566, 0.0287], ["Dy", 0.7904, 0.824, 0.7194], ["O", 0.1135, 0.9481, 0.0671]]}, "run_times": ["r²SCAN and HSE06 on the channel's crystal in our DFT code (8 atoms): 8 s on 16 vCPUs (Intel Xeon).", "melt, quench and vibrations of the glass with PET-MAD, 6 runs (100 atoms): 2,122 to 2,897 s each on 4 vCPUs (AMD EPYC).", "r²SCAN relaxation of the glass in our DFT code, 6 runs (100 atoms): 100 to 454 s each on 16 vCPUs (AMD EPYC, Intel Xeon).", "levels of the glass in our DFT code, once with HSE06 and twice with dielectric-dependent PBE0, 6 runs (100 atoms): 165 to 415 s each on 16 vCPUs (AMD EPYC, Intel Xeon).", "melt and quench of the insulator on the channel with PET-MAD, 10 runs (280 atoms): 1,299 to 1,603 s each on 16 vCPUs (AMD EPYC).", "r²SCAN relaxation of the stack in our DFT code, 10 runs (376 atoms): 201 to 516 s each on 16 vCPUs (AMD EPYC, Intel Xeon)."]}